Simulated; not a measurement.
{"formula": "La4Al2O9", "space_group": "P2_1/c", "property": "electronic permittivity and Born charges", "method": {"name": "HSE06 perturbation theory, with the ions held, on the structure from r²SCAN", "program": "dft", "known_error": "In our tests of HSE06 on 19 crystals without moments, the electronic permittivity was typically 2% from the measured one, and at worst 35% too low."}, "notes": ["The indices and the reflectance, at normal incidence, hold well below the gap and above the vibrations, and the polarisability is by Clausius and Mossotti's relation. A single permittivity is a mean over directions, and the single index and the reflectance follow from the mean electronic permittivity. The principal indices are listed lowest first, and the birefringence is their spread.", "Tensors have x along a and y in the plane of a and b, and a Born tensor is that of the atom at its site's listed position, with a row for each direction of the field. An element's sites are numbered in the structure's order.", "The structure's stability wasn't tested in HSE06.", "The remaining notes are on the crystal's structure and ground state.", "The gap in r²SCAN is typically 20 to 30% too narrow, by our tests."], "values": {"electronic_permittivity": 3.4, "refractive_index": 1.84, "principal_refractive_indices": [1.827, 1.845, 1.858], "birefringence": 0.03, "reflectance_below_the_gap": 0.088, "electronic_polarisability_Å3_per_formula_unit": 25.2, "electronic_permittivity_tensor": [[3.45, 0, 0.02], [0, 3.4, 0], [0.02, 0, 3.34]], "born_charges_e": [{"site": "La1", "mean": 3.91, "tensor": [[3.94, 0, 0.04], [0, 4.03, 0.58], [0.05, 0.6, 3.75]]}, {"site": "La2", "mean": 3.9, "tensor": [[4.03, 0.07, 0.06], [0.06, 3.87, 0.22], [0.03, 0.35, 3.79]]}, {"site": "La3", "mean": 3.9, "tensor": [[4.36, 0.08, 0], [0.07, 3.96, -0.3], [0.05, -0.46, 3.39]]}, {"site": "La4", "mean": 3.98, "tensor": [[4.46, 0.03, 0.03], [0.03, 3.95, -0.65], [0.02, -0.71, 3.52]]}, {"site": "Al1", "mean": 2.57, "tensor": [[2.19, -0.14, 0.03], [-0.26, 2.61, -0.26], [-0.01, -0.35, 2.91]]}, {"site": "Al2", "mean": 2.55, "tensor": [[2.19, -0.14, -0.01], [-0.27, 2.62, 0.32], [0, 0.33, 2.85]]}, {"site": "O1", "mean": -2.1, "tensor": [[-2.39, 0, -0.01], [0, -1.87, -0.14], [0, -0.17, -2.04]]}, {"site": "O2", "mean": -2.59, "tensor": [[-2.67, 0.08, 0], [0.04, -2.41, -0.21], [0.03, -0.06, -2.7]]}, {"site": "O3", "mean": -2.28, "tensor": [[-2.06, -0.26, 0.25], [-0.22, -2.19, -0.17], [0.2, -0.22, -2.6]]}, {"site": "O4", "mean": -2.23, "tensor": [[-2.3, 0.04, 0], [0.11, -2.57, 0.2], [0, 0.24, -1.82]]}, {"site": "O5", "mean": -2.29, "tensor": [[-2.33, 0.34, 0.23], [0.24, -2.45, 0.16], [0.18, 0.23, -2.08]]}, {"site": "O6", "mean": -2.26, "tensor": [[-2.32, 0.39, -0.28], [0.31, -2.43, 0], [-0.21, -0.1, -2.02]]}, {"site": "O7", "mean": -2.24, "tensor": [[-2.32, 0.05, -0.04], [0.13, -2.62, -0.24], [-0.02, -0.27, -1.79]]}, {"site": "O8", "mean": -2.25, "tensor": [[-2.12, -0.28, -0.31], [-0.24, -2.23, -0.03], [-0.27, 0.08, -2.41]]}, {"site": "O9", "mean": -2.56, "tensor": [[-2.66, -0.07, -0.02], [-0.03, -2.29, -0.24], [-0.06, -0.06, -2.74]]}]}, "structure": {"cell": {"a": 7.946, "b": 11.087, "c": 11.449, "beta": 109.82}, "sites": [["La", "4e", 0.0246, 0.0943, 0.2922], ["La", "4e", 0.1667, 0.6256, 0.5737], ["La", "4e", 0.3369, 0.1262, 0.9173], ["La", "4e", 0.4721, 0.5811, 0.188], ["Al", "4e", 0.1503, 0.1937, 0.6229], ["Al", "4e", 0.2721, 0.6957, 0.8689], ["O", "4e", 0.0633, 0.7392, 0.8778], ["O", "4e", 0.0703, 0.0079, 0.8981], ["O", "4e", 0.1374, 0.2284, 0.4708], ["O", "4e", 0.2029, 0.0445, 0.6748], ["O", "4e", 0.2694, 0.7172, 0.2388], ["O", "4e", 0.281, 0.2156, 0.2471], ["O", "4e", 0.279, 0.5443, 0.8268], ["O", "4e", 0.4146, 0.7336, 0.0172], ["O", "4e", 0.4252, 0, 0.1064]], "relaxed_in": "r²SCAN", "starting_structure": "a calculated one from the Materials Project"}, "ground_state": {"method": "r²SCAN", "program": "dft", "energy_above_hull_meV_per_atom": 12, "magnetic_order": "none"}, "run_times": {"this_property": ["HSE06 single point (60 atoms, 4 k-points): 60 s on 16 vCPUs (Intel Xeon).", "HSE06 DFPT permittivity and Born charges with their ground state (60 atoms, 4 k-points, further k-points of its own for the field's response): 2.8 min on 32 vCPUs (Intel Xeon).", "Together these used 1.8 vCPU-hours."]}}